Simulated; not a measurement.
{"formula": "Nd3InS6", "space_group": "Pnnm", "property": "orbital make-up of the electronic states", "method": {"name": "r²SCAN, with Löwdin's projections of the states", "program": "our DFT code", "known_error": "In our tests on 61 crystals, our DFT code and VASP agreed within 0.05 eV on a centre and 1 point on a share nine times in ten, but another choice of orbitals often changes a share by 10 to 60% of itself, and typically moves a centre by 0.1 eV, or by 0.3 for an early metal's d and 0.7 for a metal's p."}, "notes": ["Our DFT code projects the states on free atoms' orbitals, made orthogonal by Löwdin's method, and our own script averages over energy, so counts and shares are approximate.", "A shell's centre is the mean energy of the middle 80% of its filled states, over all its element's atoms, and its marks are the means around their 10% and 90% points. Its count includes its share of the bonds, so a formally empty shell has one too.", "Energies are from the valence-band top, and states are counted down to −17 eV. A shell may have gaps between its marks, so its centre is a mean and needn't be a level. Weight in a distant band can pull a mark far out, and the centre too.", "The shares of the highest filled and the lowest empty state are means over any states that are degenerate with them. Those within 0.3 eV can differ, since a flatter band nearby can outweigh that state.", "The rest of the states lies in shells that aren't named, such as most elements' outer s, or in no orbital, as between the atoms. Most metals' empty p shells aren't projected on, so their neighbours' counts and shares take in part of that weight.", "The d shell of Nd is wide enough to take in part of the neighbours' states, so its weight in the filled states can be too high.", "These states are calculated without spin–orbit coupling, which would split In 5p.", "The remaining notes are on the crystal's structure and ground state.", "Nd is calculated as trivalent, with its 4f electrons held in the core, so their moment and levels are left out. Its PAW file is pslibrary's, regenerated with an added f projector that was set by agreement with VASP.", "The gap in r²SCAN is typically 20 to 30% too narrow, by our tests."], "caution": "The crystal's structure or ground state is in some doubt; see the notes after the results.", "structure": {"cell": {"a": 13.865, "b": 16.782, "c": 3.971}, "sites": [["Nd", "4g", 0.2476, 0.1055, 0], ["Nd", "4g", 0.3116, 0.8539, 0], ["Nd", "4g", 0.4591, 0.2777, 0], ["In", "2a", 0, 0, 0], ["In", "2c", 0, 0.5, 0], ["S", "4g", 0.1107, 0.2522, 0], ["S", "4g", 0.1125, 0.8869, 0], ["S", "4g", 0.182, 0.7138, 0], ["S", "4g", 0.1878, 0.4806, 0], ["S", "4g", 0.4065, 0.5823, 0], ["S", "4g", 0.4791, 0.1025, 0]], "relaxed_in": "r²SCAN", "starting_structure": "a calculated one from the Materials Project"}, "values": {"filled_shells": {"Nd 5d": {"electrons_per_atom": 1.8, "centre_eV": null, "lower_mark_eV": null, "upper_mark_eV": -1.0}, "In 5s": {"electrons_per_atom": 0.9, "centre_eV": -5.99, "lower_mark_eV": -12.4, "upper_mark_eV": -3.1}, "In 5p": {"electrons_per_atom": 1.5, "centre_eV": null, "lower_mark_eV": null, "upper_mark_eV": -1.5}, "S 3p": {"electrons_per_atom": 4.7, "centre_eV": -2.0, "lower_mark_eV": -3.8, "upper_mark_eV": -0.6}}, "shares_within_0.3_eV_of_the_valence_band_top_percent": {"S 3p": 92, "Nd 5d": 4, "In 5p": 1, "the rest": 3}, "shares_within_0.3_eV_of_the_conduction_band_bottom_percent": {"Nd 5d": 81, "S 3p": 11, "In 5s": 1, "the rest": 6}, "shares_of_the_highest_filled_state_percent": {"S 3p": 96, "Nd 5d": 2, "the rest": 2}, "shares_of_the_lowest_empty_state_percent": {"Nd 5d": 83, "S 3p": 9, "In 5s": 1, "the rest": 7}}, "ground_state": {"method": "r²SCAN", "program": "our DFT code", "energy_above_hull_meV_per_atom": 0, "magnetic_order_without_4f_moments": "none"}, "notes_on_the_results": {"notes": ["Part of Nd 5d lies far down, among the s bands, which pull its lower mark down to −11.0 eV, and can pull its centre too, which comes out at −3.17 eV, so neither is given as a value.", "Part of In 5p lies far down, among the s bands, which pull its lower mark down to −12.1 eV, and can pull its centre too, which comes out at −5.90 eV, so neither is given as a value.", "The remaining notes are on the crystal's structure and ground state.", "The crystal's relaxation moved far from the starting structure.", "The crystal's relaxation began in space group P2_12_12 with 40 atoms in the primitive cell, and ended within 0.03 Å of the higher symmetry of space group Pnnm."]}, "run_times": {"this_property": ["Our DFT code, r²SCAN single point with density of states (40 atoms, 63 k-points, 224-point k-mesh for the density of states): 5.8 min on 16 vCPUs (AMD EPYC)."]}}